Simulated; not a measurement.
{"fragment": "BI2", "formula": "BI2", "face": "Mo(110)", "about": "Part of a network of reactions for the thermal atomic layer deposition of Mo on itself. The slab was cut from the crystal at rev-vdW-DF2's lattice (a = 3.149 Å), and is 6.7 Å thick, with its lowest 50% of atoms held. In rev-vdW-DF2's tests of this slab with Cl, CO and an adatom, a finer k-mesh than the energies' moved an energy of adsorption by up to 0.03 eV (1.5%), a wider cell (where the site was the same) by 0.02 eV (0.8%), and more held layers by 0.02 eV (0.9%), where the percentages are of those energies' mean size. ", "method": "Plane-wave PAW DFT. rev-vdW-DF2 made the structures and vibrations, from starts that learned potentials proposed, and r²SCAN+rVV10, optB88-vdW and RPBE are single points on those structures. optB88-vdW is close kin to rev-vdW-DF2, so their agreement shows little, and RPBE has no dispersion, so it binds large fragments too weakly. A star marks what is adsorbed. Each fragment is alone in its cell on a clean face, where a film that grows is crowded and rough. Energies are electronic, with no zero-point energy unless they say so. The slab is Mo64, with its lowest 32 atoms held, in a cell of 1.12 nm² by 22.5 Å, with a dipole correction. Its k-mesh is 2×2 shifted for structures and 3×3 for energies, which are extrapolated from a Gaussian smearing of 0.2 eV. Each energy had a search for lower electronic states. rev-vdW-DF2's also tested for a magnet, and the other methods have spin only where it found one. Free molecules and solids were relaxed in rev-vdW-DF2 too, in cells and meshes of their own, and each method has one cutoff for them and the slab. Atoms count as bonded within 1.22 times the sum of their covalent radii plus 0.1 Å, and hollows of different stacking aren't told apart. Wavenumbers are with the slab held still, so by the reduced mass the stretch of a bond to one of its atoms is too low, by up to about half where that atom is much the lighter.", "search": "The learned potential PET-MAD relaxed 112 starts, which were made by docking it at random sites. Another learned potential relaxed 144 more starts. DFT relaxed 2 of the proposed structures.", "known_errors": ["Against 9 binding energies of H, O and small molecules on Ru, Rh and Ir, derived from measurements, the mean absolute error was 0.33 eV (29% of the mean size) in rev-vdW-DF2, 0.49 (43%) in r²SCAN+rVV10, 0.33 (29%) in optB88-vdW and 0.29 (25%) in RPBE. In rev-vdW-DF2, all of them were too strong. RPBE's error is mostly that of NH₃ and two alkanes, which it binds too weakly or not at all. In rev-vdW-DF2, 7 differences between them of over 0.2 eV (0.61 on average) were 25% off, and 100% had the right sign. So rev-vdW-DF2 missed our pass mark (0.2 eV and 25%, with differences under 50% off and 85% right in sign). Trends between faces are barely tested. No measured case had a halogen, a precursor or a large ligand, or was on Mo or a compound.", "A random 75 early fragments were searched again, about three times as hard and from another seed. In rev-vdW-DF2 that found a state over 0.1 eV lower (3% of a mean formation energy) in 6 of them, by at most 0.8 eV. The larger ones among them had had about 50 to 65 starts on PET-MAD, where later ones have 112."], "first_starts_that_became_something_else_on_PET-MAD": {"B* + 2 I*": 112}, "outcome": "No minimum was found in which it stays whole. In rev-vdW-DF2 the lowest of its starts relaxed to B* + 2 I*.", "run_times": ["a search for a fragment's poses with the learned potential PET-MAD (67 atoms): 172 s on 16 vCPUs (AMD EPYC).", "relaxations with a learned potential, and not DFT (67 atoms): 22 s on one shared H100.", "rev-vdW-DF2 relaxation of a slab, 3 runs (64 to 67 atoms): 29 to 243 s each on 16 vCPUs (AMD EPYC).", "rev-vdW-DF2 single point on a slab, with a search for lower electronic states, 2 runs (64 atoms): 19 to 242 s each on 16 vCPUs (AMD EPYC).", "r²SCAN+rVV10 single point on a slab, with a search for lower electronic states (64 atoms): 123 s on 16 vCPUs (AMD EPYC).", "optB88-vdW single point on a slab, with a search for lower electronic states (64 atoms): 37 s on 16 vCPUs (AMD EPYC).", "RPBE single point on a slab, with a search for lower electronic states (64 atoms): 32 s on 16 vCPUs (AMD EPYC)."]}